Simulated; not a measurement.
{"formula": "C15H15NSe2", "space_group": "P-1", "property": "point defect", "of": {"defect": "Se vacancy", "site_is_one_of": [["Se", "2i", 0.1986, 0.7715, 0.8175], ["Se", "2i", 0.2927, 0.6931, 0.331]]}, "method": {"name": "DD-RSH-CAM supercell at one k-point, with the atoms held where r²SCAN+rVV10 left them after a search in PBEsol, and corrected for its size", "program": "VASP 6.6.1, with our DFT code for the band gap and the permittivities, and pydefect 0.10.1 for the correction", "known_error": "Seven anion vacancies' levels were 0.2 eV from measured ones on average."}, "notes": ["Charges from +2 to −2 were calculated, in a supercell of 132 atoms whose images lie 10.2 Å apart. There, at one mean-value k-point, away from Γ, VASP relaxed 18 defect structures with PBEsol, and then, with r²SCAN+rVV10, the best at each charge that the defect held. A relaxation stops, often at its first step in the second functional, once it is predicted to gain under 4 meV more in the first or 8 meV in the second, and that gain is counted. One that runs out of steps may have up to 50 meV left. The size correction (after Kumagai and Oba) uses a static permittivity of 2.8 to 3.9 by axis.", "Only the nearest neighbours are listed, so longer bonds may be left out.", "The remaining notes are on the crystal's structure and ground state.", "In a crystal of molecules, the gap in r²SCAN+rVV10 was typically 35 to 45% narrower than by G₀W₀ in our tests."], "caution": "Some of these results are doubtful; see the notes after them.", "structure": {"cell": {"a": 8.255, "b": 8.909, "c": 9.431, "alpha": 100.81, "beta": 90.06, "gamma": 107.46}, "sites": [["C", "2i", 0.0309, 0.3075, 0.1074], ["C", "2i", 0.037, 0.25, 0.683], ["C", "2i", 0.1251, 0.7986, 0.4089], ["C", "2i", 0.1217, 0.14, 0.6998], ["C", "2i", 0.16, 0.2612, 0.1856], ["C", "2i", 0.1851, 0.4888, 0.3989], ["C", "2i", 0.2065, 0.1264, 0.1227], ["C", "2i", 0.2355, 0.349, 0.3225], ["C", "2i", 0.2478, 0.4597, 0.8199], ["C", "2i", 0.2799, 0.1973, 0.7749], ["C", "2i", 0.3037, 0.6325, 0.8963], ["C", "2i", 0.3242, 0.0767, 0.1917], ["C", "2i", 0.3453, 0.3595, 0.835], ["C", "2i", 0.3536, 0.2973, 0.3908], ["C", "2i", 0.398, 0.1625, 0.327], ["H", "2i", 0.0192, 0.2553, -0.0078], ["H", "2i", 0.05, 0.4705, 0.3788], ["H", "2i", 0.0568, 0.4372, 0.125], ["H", "2i", 0.0652, 0.0135, 0.6542], ["H", "2i", 0.1007, 0.7665, 0.5151], ["H", "2i", 0.1502, 0.0595, 0.0168], ["H", "2i", 0.1884, 0.9273, 0.4253], ["H", "2i", 0.2186, 0.5144, 0.5146], ["H", "2i", 0.2734, 0.6415, 1.0102], ["H", "2i", 0.3509, 0.1156, 0.7876], ["H", "2i", 0.3574, 0.9716, 0.1389], ["H", "2i", 0.4093, 0.3623, 0.4975], ["H", "2i", 0.4408, 0.6867, 0.8935], ["H", "2i", 0.469, 0.4074, 0.8931], ["H", "2i", 0.4893, 0.1259, 0.3842], ["N", "2i", 0.0992, 0.4052, 0.7436], ["Se", "2i", 0.1986, 0.7715, 0.8175], ["Se", "2i", 0.2927, 0.6931, 0.331]], "relaxed_in": "r²SCAN+rVV10", "starting_structure": "a measured one from the Crystallography Open Database"}, "values": {"host_band_gap_eV": 5.33, "stable_charges": [0], "transition_levels": []}, "ground_state": {"method": "r²SCAN+rVV10", "program": "our DFT code", "energy_above_hull_meV_per_atom": 176, "magnetic_order": "none"}, "notes_on_the_results": {"notes": ["VASP then ran DD-RSH-CAM on three of the defect's structures and on the perfect cell, with the atoms held. Those are the states that were stable in r²SCAN or might become so, and the hybrid hasn't tested any other charge. The valence-band top is the perfect cell's highest level, moved by r²SCAN's step from its k-point to the true top, and the gap of 5.3 eV is DD-RSH-CAM's by our DFT code. DD-RSH-CAM's share of exact exchange falls from 100% at short range to 31% at long range, which is the inverse of the crystal's electronic permittivity, and is half way between at 0.4 Å.", "The defect is neutral at every Fermi level, with no level found in the gap. No positive state was found to be stable in the gap. No negative state was found to be stable in the gap (though −2 misses by only 0.01 eV).", "Counting from the valence-band top, the study from r²SCAN+rVV10's energies, in HSE06's gap of 3.8 eV, has no level in the gap.", "At a charge of 0, one H atom nearby moves 3.0 Å, into the empty site, and then has 1 C at 1.10 Å, while 3 other H atoms move 1.6 to 2.0 Å towards the site, and two C have formed a bond of 1.56 Å.", "At a charge of 0, DD-RSH-CAM leaves a force of 0.7 eV/Å, net of any in the perfect cell, on an atom, so that state might gain up to some tenths of an eV by relaxing.", "At a charge of −2 at least one starting structure didn't settle, or rearranged the whole cell, and is left out. It didn't settle on every site, so a lower one may have been missed."]}, "run_times": {"this_property": ["Our DFT code, r²SCAN DFPT permittivity and Born charges with their ground state (66 atoms, 18 k-points, further k-points of its own for the field's response): 94 s on 16 vCPUs (Intel Xeon).", "Our DFT code, RPA@r²SCAN dielectric matrix at one q-point with its ground state (66 atoms, 1 k-point, 2,706 empty bands, 100 eV screening cutoff): 58 s on 16 vCPUs (AMD EPYC).", "Our DFT code, DD-RSH-CAM single point (66 atoms, 18 k-points): 11 min on 32 vCPUs (Intel Xeon).", "Our DFT code, DD-RSH-CAM's screened stand-in single point with band energies (66 atoms, 18 k-points, bands at 5 k-points): 9.5 min on 32 vCPUs (Intel Xeon).", "Our DFT code, r²SCAN single point, 2 runs (66 atoms): 17 s (18 k-points) and 37 s (64 k-points) on 16 vCPUs (Intel Xeon).", "Our DFT code, r²SCAN single point with band energies, 3 runs (66 atoms): from 22 s (18 k-points, bands at 31 k-points) to 30 s (36 k-points, bands at 4 k-points) on 16 vCPUs, summing to 77 s.", "Our DFT code, HSE06 single point with band energies (66 atoms, 18 k-points, bands at 5 k-points): 11 min on 32 vCPUs (Intel Xeon).", "Our DFT code, r²SCAN DFPT Γ-point phonons, permittivity and Born charges with their ground state (66 atoms, 18 k-points, further k-points of its own for the field's response): 5.4 min on 16 vCPUs (Intel Xeon).", "pydefect, finite-size charge corrections, 20 runs: 2 to 4 s each on 4 vCPUs, summing to 50 s.", "Its runs, timed or not, include those on the perfect crystal, and the semilocal search for the defect's structures."]}}